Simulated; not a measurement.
{"formula": "ErMoB4", "space_group": "Pbam", "property": "surface energy and band edges", "of": {"face": "(0 1 0)", "termination": "B, with B at 0.09 Å and Er at 0.52 Å beneath it as cut"}, "method": {"name": "r²SCAN on a slab, with HSE06 for the band edges that are marked so", "program": "our DFT code", "known_error": "In our tests on ten faces, ionisation energies were on average 0.4 eV off in HSE06 and 0.8 in r²SCAN, and up to 1.1 and 1.7 too low (MgO), and seven faces' affinities 0.3 and 0.4 eV off on average, and up to 0.9 and 1.2; the surface energy is untested."}, "notes": ["The band edges given are the crystal's own.", "Broken B–B bonds may be left dangling, and a face that rebonds can have a far lower energy and other band edges.", "The surface stress is rough: in our test on one face of a metal, it went from 0.8 to 1.9 N/m with the mesh and the thickness.", "The cut breaks 37.1 Er–B (2.71 to 2.79 Å), 9.3 B–B (1.79 Å) and 9.3 Er–Mo (3.09 Å) bonds per nm², for the two new faces together.", "The band edges leave out the 4f levels of Er, which may really lie in the gap and set the ionisation energy or the affinity.", "The slab is bare and stoichiometric. A learned potential (PET-OMat) chose its cut and starting positions, from which r²SCAN relaxed it, with its middle held. A reconstruction may have been missed.", "The remaining notes are on the crystal's structure and ground state.", "Er is calculated as trivalent, with its 4f electrons held in the core, so their moment and levels are left out. Its PAW file is pslibrary's, regenerated with an added f projector that was set by agreement with VASP.", "In an intermetallic compound, boride, carbide or silicide of a transition metal, the gap in r²SCAN can be too wide as well as too narrow."], "caution": "Some of these results are doubtful; see the notes after them.", "values": {"surface_energy_J_per_m2": 2.91, "ionisation_energy_eV": 4.57, "electron_affinity_eV": 4.24, "ionisation_energy_hse06_eV": 4.76, "electron_affinity_hse06_eV": 4.23, "work_function_eV": 4.45, "gap_at_face_eV": 0.0, "tensile_surface_stress_averaged_over_directions_N_per_m": -0.4, "outer_atoms_move_out_from_slab_middle_A": {"B": -0.17}}, "structure": {"cell": {"a": 5.993, "b": 11.574, "c": 3.6}, "sites": [["Er", "4g", 0.1277, 0.1494, 0], ["Mo", "4g", 0.1293, 0.4167, 0], ["B", "4h", 0.0235, 0.694, 0.5], ["B", "4h", 0.1144, 0.5478, 0.5], ["B", "4h", 0.1329, 0.9682, 0.5], ["B", "4h", 0.2127, 0.8137, 0.5]], "relaxed_in": "r²SCAN", "starting_structure": "a calculated one from the Materials Project", "slab": {"atoms": 48, "thickness_A": 23.1, "surface_cell": {"a": 3.6, "b": 5.99, "gamma": 90.0}}}, "ground_state": {"method": "r²SCAN", "program": "our DFT code", "energy_above_hull_meV_per_atom": 0, "magnetic_order_without_4f_moments": "none"}, "notes_on_the_results": {"notes": ["The face has states of its own at the Fermi level. Moments or a larger reconstruction could open a gap and lower the energy.", "HSE06 was run on a mesh that is coarse for a slab with no gap, so its band edges are less sure."]}, "run_times": {"this_property": ["The learned potential PET-OMat, first guess at the structure, which DFT may not use (24 atoms): 10 s on 4 vCPUs (AMD EPYC).", "The learned potential PET-OMat, screening and relaxations of candidate slabs, 3 runs (at most 128 atoms): from 49 s (1 face) to 3.7 min (14 faces) on 16 vCPUs, summing to 5.8 min.", "Our DFT code, r²SCAN relaxation in a fixed cell, 9 runs (cell with vacuum): from 22 s (24 atoms, 77 k-points, 4 steps) to 4.3 min (192 atoms, 12 k-points, 7 steps) on 16 vCPUs (AMD EPYC), summing to 12 min.", "Our DFT code, r²SCAN single point, 10 runs: from 20 s (24 atoms, 880 k-points) to 5.3 min (192 atoms, 30 k-points, cell with vacuum) on 16 vCPUs (AMD EPYC), summing to 15 min.", "Our DFT code, r²SCAN single point, 2 runs (cell with vacuum): 23 s (24 atoms, 24 k-points) and 50 s (48 atoms, 12 k-points) on 4 vCPUs (AMD EPYC).", "Our DFT code, HSE06 single point with band energies (24 atoms, 64 k-points, bands at 6 k-points): 5.6 min on 16 vCPUs (AMD EPYC).", "Our DFT code, r²SCAN single point with band energies, 2 runs (24 atoms, bands at 1 k-point): 12 s (64 k-points) and 13 s (72 k-points) on 4 vCPUs (AMD EPYC).", "Our DFT code, HSE06 single point, unfinished (120 atoms, 6 k-points, cell with vacuum): 5.0 h on 32 vCPUs (AMD EPYC).", "Our DFT code, HSE06 single point, 2 runs (cell with vacuum): 4.4 min (24 atoms, 24 k-points) and 21 min (48 atoms, 12 k-points) on 16 vCPUs (AMD EPYC).", "Together these used 177 vCPU-hours.", "These runs were for 3 cuts of its faces together."]}}